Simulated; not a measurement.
{"formula": "Sc3Zr2Ni2", "space_group": "C2/m", "property": "electric field gradients and quadrupole couplings", "method": {"name": "r²SCAN", "program": "our DFT code", "known_error": "In our tests on 74 crystals, none a known magnet or with a U, 83 quadrupole couplings lay typically 10% from the measured ones, but small ones can be far off, and in four salts with nearly degenerate d orbitals Fe's Mössbauer splittings were mostly 1.6 to 3 times too large."}, "notes": ["The gradients are for atoms at rest. Vzz is the tensor's principal value of largest size. A coupling is the size of eQVzz/h, for the isotope's tabulated quadrupole moment Q (Stone, IAEA, INDC(NDS)-0833, 2021). A site's number counts its element's sites in the structure's order.", "The gradient at Ni is less sure than the known error says. In our repeats of gradients over 0.3 × 10²¹ V/m² that passed our other checks, our DFT code's and VASP's sizes differed by over a quarter at 17 of 48 sites of Ni and 12 of 44 of Ir, against 4% of all others.", "The gradients are those of the magnetic state, whose order, uneven filling of the orbitals or slight distortion can give a site a gradient or an asymmetry that the structure's symmetry forbids. Where it makes a site's atoms differ, the largest is given. An NQR line leaves out the hyperfine field of that order, which would split it."], "caution": "Some of these results are doubtful; see the notes after them.", "values": {"sites": {"Sc1": {"Vzz_1e21_V_per_m2": -2.66, "asymmetry": 0.26, "Vzz_axis": "at 38° to its shortest bond (to Ni)", "isotope": "45Sc", "quadrupole_coupling_size_MHz": 14.1, "highest_NQR_line_MHz": 3.01}, "Sc2": {"Vzz_1e21_V_per_m2": -2.17, "asymmetry": 0.39, "Vzz_axis": "at 50° to its shortest bond (to Ni)", "isotope": "45Sc", "quadrupole_coupling_size_MHz": 11.5, "highest_NQR_line_MHz": 2.43}, "Zr": {"Vzz_1e21_V_per_m2": 1.35, "asymmetry": 0.34, "isotope": "91Zr", "quadrupole_coupling_size_MHz": 5.75, "highest_NQR_line_MHz": 1.69}, "Ni": {"Vzz_1e21_V_per_m2": 4.54, "asymmetry": 0.3, "isotope": "61Ni", "quadrupole_coupling_size_MHz": 17.8, "highest_NQR_line_MHz": 9.04}}}, "structure": {"cell": {"a": 11.231, "b": 3.259, "c": 8.336, "beta": 115.57}, "sites": [["Sc", "2a", 0, 0, 0], ["Sc", "4i", 0.1131, 0, 0.4339], ["Zr", "4i", 0.3371, 0, 0.1832], ["Ni", "4i", 0.3263, 0, 0.7667]], "relaxed_in": "r²SCAN", "starting_structure": "a calculated one from the Alexandria database"}, "ground_state": {"method": "r²SCAN", "program": "our DFT code", "energy_above_hull_meV_per_atom": 50, "magnetic_order": "antiferromagnetic", "kind_of_order_is_decided_in_this_method": false}, "notes_on_the_results": {"notes": ["At Zr and Ni, a coarser mesh of k-points may change the gradient by up to a quarter, or by 0.04 × 10²¹ V/m² where it is small.", "The remaining notes are on the crystal's structure and ground state.", "The magnetic order is undecided, since the lowest states are too close to rank with confidence. DFT often gives a metal weak moments that the real one lacks, so this one's may not be real."]}, "run_times": {"this_property": ["Our DFT code, r²SCAN single point with electric field gradients, 2 runs (14 atoms, spin-polarised): 1.9 min (405 k-points) and 3.9 min (720 k-points) on 16 vCPUs (AMD EPYC)."]}}